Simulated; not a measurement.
{"material": "amorphous Ti₀.₉Ta₀.₁O₂.₀₅ on monolayer MoSe₂", "family": "amorphous insulators on monolayer channels", "design": {"channel": "MoSe2", "host": "Ti", "guest": "Ta", "share": 0.1, "nitrogen": 0}, "what": "one periodic stack of amorphous Ti₀.₉Ta₀.₁O₂.₀₅ and monolayer MoSe₂, with two interfaces", "formula": "Mo12Ta4Ti36H8O86Se24", "method": "A stack is periodic, with one perfect trigonal prismatic sheet of 12 formula units between the two faces of a film of the insulator. The film was melted and quenched alone by the learned potential PET-MAD, with every mass set to 25 u, and four hydrogens on each face, which extra anions balance (two H₂O in an oxide). Restraints kept it within 21 Å, the anions apart, and each hydrogen on an anion near its face. That potential, with D3's dispersion, laid the sheet on the film and set the stack's height. Then r²SCAN+rVV10 relaxed its atoms for up to about eight steps at Γ, and r²SCAN at one other k-point lined up the sheet and the film's middle by the potentials at their atoms. The insulator's edges are medians over 6 cells of the glass alone, which PET-MAD quenched and r²SCAN relaxed. They are from PBE0 with 1/ε∞ of exact exchange, in one snapshot of PET-MAD's zero-point and 300 K vibrations. The sheet is cut from the 2H crystal, as r²SCAN+rVV10 relaxes that. Its edges are the free sheet's in HSE06, each moved as spin–orbit coupling moves r²SCAN's. The code is our DFT code, but for the crystal, the spin–orbit shifts and the glass's ε∞, which are VASP's.", "check_against_measurements": {"summary": "This method failed its check, against 20 barriers for holes by photoemission on MoS₂ and WS₂ of one or more layers. A change of insulator was 1.31 eV off (root mean square), where 0.5 was allowed and predicting no change gives 1.28. The values were 1.0 eV off, and the worst, one each of TiO₂ and ZnO, 2.5 eV. Three changes of channel on silica were 0.95 eV off, against 0.57. Six conduction edges by internal photoemission were from 0.4 eV too low to 1.4 eV too high. These figures are from before hydrogen was tethered to the anions in the melt. The channel's gap, which the barrier for electrons subtracts, is unchecked, as are the density, the permittivity and the bonds.", "properties": {}}, "caveats": ["The barriers rest on the dipoles of the film's faces, which the potential and the assumed amount of hydrogen set, and the standard errors leave that out. The potential feels no long-range field, and nothing keeps a film unpolarised. So a stack's barriers are for the film's middle, between faces whose own can differ by 2 eV. An insulator that is grown on a sheet may meet it quite differently, and its screening of the sheet's gap isn't included.", "A stack has a gap if r²SCAN gives it over 0.3 eV at its one k-point. The others are averaged in, and the mean is unsound if they are the majority.", "By our own rule, a cell is partly crystallised if its cations' strongest Bragg peak is over half a perfect crystal's. Glassy ones have 0.15 to 0.4 of it, and some lie between.", "The hybrid's gaps of these glasses can miss those of real films by about 2 eV either way. Silica's is 9.9 eV against a measured 8.9 (Afanas'ev and Stesmans, 2000).", "The quick quench leaves defects in some films, such as molecules of water, or silicon with under four anions."], "this_stack": {"electron_barrier_ev": 0.019, "hole_barrier_ev": 2.837, "r2scan_gap_at_one_k_point_ev": 1.34}, "mean_of_all_stacks": {"electron_barrier_ev": 0.052, "hole_barrier_ev": 2.803, "percent_with_a_gap": 100.0}, "partly_crystallised": false, "strongest_bragg_peak_of_the_cations": 0.292, "closest_pair_across_without_hydrogen": {"atoms": "Se–O", "angstrom": 2.95}, "hydrogens_on_no_anion": 0, "oxygens_with_two_or_more_hydrogens": 1, "quench_ps": 15.3, "structure_from_learned_potential": {"lattice_angstrom": [[11.46, 0.0, 0.0], [-5.73, 9.924, 0.0], [0.0, 0.0, 25.983]], "sites_fractional": [["Mo", 0.164, 0.6627, 0.0557], ["Se", 0.8316, 0.3297, 0.9924], ["Se", 0.8312, 0.3309, 0.1197], ["Mo", 0.3308, 0.9966, 0.0552], ["Se", 0.9977, 0.6622, 0.9913], ["Se", 0.9975, 0.6635, 0.1191], ["Mo", 0.1651, 0.1636, 0.0559], ["Se", 0.83, 0.8306, 0.9918], ["Se", 0.8319, 0.8297, 0.1192], ["Mo", 0.3321, 0.4982, 0.0565], ["Se", 0.9981, 0.1636, 0.9931], ["Se", 0.999, 0.1636, 0.1201], ["Mo", 0.4982, 0.8302, 0.0558], ["Se", 0.1655, 0.4969, 0.9931], ["Se", 0.1646, 0.4973, 0.1199], ["Mo", 0.4994, 0.331, 0.0562], ["Se", 0.1648, 0.9979, 0.9913], ["Se", 0.1627, 0.9947, 0.1179], ["Mo", 0.6642, 0.6633, 0.0558], ["Se", 0.3333, 0.332, 0.9933], ["Se", 0.3316, 0.3305, 0.1194], ["Mo", 0.8309, 0.9969, 0.0563], ["Se", 0.4977, 0.6638, 0.9921], ["Se", 0.4985, 0.6644, 0.1198], ["Mo", 0.6648, 0.1635, 0.0562], ["Se", 0.3314, 0.8297, 0.9918], ["Se", 0.3299, 0.8297, 0.1187], ["Mo", 0.8309, 0.4967, 0.0557], ["Se", 0.4988, 0.1642, 0.9922], ["Se", 0.497, 0.1626, 0.1193], ["Mo", 0.9972, 0.829, 0.0547], ["Se", 0.6645, 0.4971, 0.992], ["Se", 0.6651, 0.4976, 0.1196], ["Mo", 0.9983, 0.3304, 0.0564], ["Se", 0.665, 0.9975, 0.9924], ["Se", 0.6642, 0.9968, 0.1198], ["Ti", 0.3737, 0.1036, 0.6216], ["O", 0.3438, 0.292, 0.4784], ["O", 0.8138, 0.5918, 0.6709], ["Ti", 0.7535, 0.6946, 0.6355], ["O", 0.087, 0.6443, 0.8127], ["O", 0.2806, 0.4664, 0.3539], ["Ti", 0.059, 0.269, 0.8557], ["Ti", 0.6518, 0.83, 0.5458], ["O", 0.2685, 0.3911, 0.2466], ["O", 0.9605, 0.7991, 0.5079], ["Ti", 0.4827, 0.3849, 0.5322], ["O", 0.4847, 0.7049, 0.5643], ["Ti", 0.9069, 0.8796, 0.7358], ["O", 0.9344, 0.3782, 0.4238], ["O", 0.5273, 0.2202, 0.4306], ["O", 0.8074, 0.1732, 0.6784], ["Ti", 0.0091, 0.3395, 0.4793], ["O", 0.9072, 0.1548, 0.4856], ["O", 0.8518, 0.9354, 0.7909], ["O", 0.1219, 0.1382, 0.3042], ["O", 0.1771, 0.8577, 0.2305], ["O", 0.4927, 0.099, 0.3468], ["Ti", 0.7833, 0.5377, 0.7497], ["O", 0.3693, 0.6869, 0.3065], ["O", 0.9922, 0.89, 0.3617], ["O", 0.1867, 0.9511, 0.7821], ["O", 0.1721, 0.2239, 0.8912], ["O", 0.609, 0.4704, 0.736], ["Ti", 0.1029, 0.8695, 0.5604], ["O", 0.7385, 0.7326, 0.5625], ["O", 0.5828, 0.7174, 0.373], ["O", 0.341, 0.6777, 0.8547], ["O", 0.1467, 0.5257, 0.4956], ["O", 0.0562, 0.3175, 0.7071], ["O", 0.6969, 0.2304, 0.6007], ["O", 0.506, 0.4342, 0.3912], ["Ti", 0.7332, 0.3297, 0.4283], ["O", 0.1978, 0.017, 0.6016], ["O", 0.8929, 0.1308, 0.8731], ["O", 0.4064, 0.7005, 0.6641], ["Ti", 0.3192, 0.3683, 0.4161], ["O", 0.7608, 0.4857, 0.4522], ["O", 0.1385, 0.7331, 0.5823], ["O", 0.7656, 0.1302, 0.7805], ["O", 0.7004, 0.3564, 0.3611], ["Ti", 0.7749, 0.0149, 0.8266], ["O", 0.9494, 0.4919, 0.618], ["O", 0.2082, 0.6185, 0.2356], ["Ti", 0.2332, 0.5052, 0.2818], ["Ta", 0.889, 0.2815, 0.7398], ["O", 0.4204, 0.8422, 0.3976], ["O", 0.5601, 0.9772, 0.6938], ["Ti", 0.7995, 0.3826, 0.5636], ["O", 0.4765, 0.0275, 0.6017], ["O", 0.7174, 0.2721, 0.5049], ["O", 0.0831, 0.0198, 0.443], ["O", 0.283, 0.1275, 0.2189], ["O", 0.3094, 0.8049, 0.756], ["Ti", 0.06, 0.067, 0.3693], ["Ti", 0.9727, 0.8274, 0.4295], ["O", 0.2149, 0.8081, 0.3235], ["Ti", 0.298, 0.7802, 0.2663], ["O", 0.4699, 0.2823, 0.6452], ["Ti", 0.5193, 0.2681, 0.3578], ["Ti", 0.2255, 0.7989, 0.3907], ["Ti", 0.7905, 0.0429, 0.4398], ["O", 0.4987, 0.0106, 0.4882], ["O", 0.0652, 0.4283, 0.3131], ["O", 0.7636, 0.5358, 0.8203], ["Ti", 0.2664, 0.0946, 0.4575], ["O", 0.5433, 0.7633, 0.7683], ["O", 0.4138, 0.5683, 0.4363], ["Ti", 0.6663, 0.0736, 0.6375], ["O", 0.2221, 0.9786, 0.5091], ["O", 0.6836, 0.4633, 0.5593], ["O", 0.4308, 0.2911, 0.3009], ["O", 0.4524, 0.2057, 0.5479], ["Ti", 0.1327, 0.7745, 0.7644], ["O", 0.9041, 0.0636, 0.3866], ["Ti", 0.276, 0.2408, 0.2694], ["Ti", 0.4749, 0.4061, 0.6866], ["O", 0.0975, 0.7086, 0.6976], ["Ta", 0.097, 0.5483, 0.5608], ["Ti", 0.178, 0.5515, 0.8262], ["O", 0.0598, 0.7374, 0.4215], ["O", 0.1315, 0.4387, 0.8818], ["O", 0.7862, 0.7124, 0.4387], ["O", 0.8371, 0.4122, 0.7366], ["O", 0.9198, 0.5602, 0.5283], ["O", 0.5705, 0.5766, 0.6444], ["O", 0.2032, 0.6206, 0.3951], ["O", 0.2616, 0.1995, 0.3892], ["Ti", 0.4998, 0.0365, 0.4116], ["O", 0.138, 0.3383, 0.4313], ["Ti", 0.591, 0.6008, 0.4207], ["O", 0.2648, 0.5141, 0.7729], ["Ti", 0.4092, 0.6753, 0.3788], ["O", 0.5891, 0.5446, 0.4923], ["O", 0.3934, 0.4291, 0.5726], ["O", 0.3019, 0.9799, 0.4159], ["Ti", 0.9902, 0.6578, 0.6436], ["Ta", 0.4502, 0.8083, 0.7202], ["O", 0.7821, 0.8191, 0.6838], ["O", 0.0601, 0.0153, 0.7083], ["O", 0.6918, 0.1184, 0.4156], ["Ti", 0.5568, 0.1275, 0.5378], ["O", 0.5521, 0.5944, 0.8556], ["O", 0.6289, 0.8878, 0.862], ["Ti", 0.2308, 0.0782, 0.7317], ["O", 0.2214, 0.5292, 0.599], ["O", 0.9528, 0.7816, 0.6114], ["O", 0.0043, 0.3539, 0.8008], ["O", 0.3321, 0.4436, 0.6771], ["O", 0.6944, 0.9713, 0.5902], ["Ti", 0.3974, 0.5738, 0.6137], ["O", 0.4461, 0.9164, 0.2362], ["O", 0.6886, 0.8871, 0.4788], ["O", 0.1395, 0.2305, 0.7943], ["O", 0.3267, 0.0408, 0.6886], ["Ti", 0.5099, 0.7201, 0.8376], ["Ti", 0.1045, 0.4452, 0.3804], ["O", 0.9261, 0.7352, 0.7562], ["Ta", 0.792, 0.6153, 0.5077], ["Ti", 0.2175, 0.3665, 0.7339], ["O", 0.9574, 0.3564, 0.5477], ["O", 0.3278, 0.2699, 0.734], ["H", 0.2198, 0.9569, 0.2263], ["H", 0.5124, 0.9171, 0.2133], ["H", 0.3737, 0.152, 0.2091], ["H", 0.1059, 0.8354, 0.2552], ["H", 0.8461, 0.5842, 0.8397], ["H", 0.2043, 0.2145, 0.812], ["H", 0.6208, 0.573, 0.8448], ["H", 0.257, 0.2953, 0.9038]]}, "structure_after_r2scan": {"lattice_angstrom": [[11.46, 0.0, 0.0], [-5.73, 9.924, 0.0], [0.0, 0.0, 25.983]], "sites_fractional": [["Mo", 0.1723, 0.7201, 0.047], ["Se", 0.8395, 0.3855, 0.9824], ["Se", 0.8381, 0.3859, 0.1105], ["Mo", 0.3377, 0.0519, 0.0458], ["Se", 0.0056, 0.7185, 0.9822], ["Se", 0.0041, 0.7194, 0.1102], ["Mo", 0.1724, 0.219, 0.0463], ["Se", 0.8379, 0.886, 0.9814], ["Se", 0.8384, 0.8856, 0.1097], ["Mo", 0.3383, 0.5533, 0.0469], ["Se", 0.0066, 0.2215, 0.9835], ["Se", 0.0055, 0.2188, 0.1105], ["Mo", 0.5054, 0.8863, 0.0458], ["Se", 0.1724, 0.5551, 0.9836], ["Se", 0.1722, 0.5534, 0.1113], ["Mo", 0.5059, 0.3862, 0.0464], ["Se", 0.1711, 0.0521, 0.9818], ["Se", 0.1698, 0.0506, 0.1093], ["Mo", 0.6719, 0.7192, 0.0458], ["Se", 0.3398, 0.3878, 0.9833], ["Se", 0.3388, 0.3856, 0.1104], ["Mo", 0.8385, 0.0525, 0.046], ["Se", 0.5041, 0.7185, 0.9822], ["Se", 0.5062, 0.7204, 0.1102], ["Mo", 0.6721, 0.219, 0.0463], ["Se", 0.3379, 0.8854, 0.9819], ["Se", 0.3397, 0.8871, 0.11], ["Mo", 0.8385, 0.552, 0.0462], ["Se", 0.5054, 0.2193, 0.9822], ["Se", 0.5045, 0.2184, 0.11], ["Mo", 0.0042, 0.8852, 0.0455], ["Se", 0.6723, 0.5521, 0.982], ["Se", 0.6723, 0.5531, 0.11], ["Mo", 0.006, 0.3872, 0.0471], ["Se", 0.6723, 0.0533, 0.982], ["Se", 0.6722, 0.0522, 0.11], ["Ti", 0.3726, 0.0882, 0.6267], ["O", 0.3421, 0.2744, 0.4812], ["O", 0.8106, 0.5789, 0.6741], ["Ti", 0.7508, 0.6813, 0.6387], ["O", 0.0845, 0.63, 0.8152], ["O", 0.277, 0.4474, 0.3592], ["Ti", 0.0674, 0.2576, 0.8561], ["Ti", 0.6497, 0.8161, 0.5489], ["O", 0.2678, 0.3734, 0.2516], ["O", 0.9568, 0.7821, 0.5107], ["Ti", 0.4785, 0.3679, 0.5355], ["O", 0.4831, 0.6911, 0.5675], ["Ti", 0.9075, 0.8671, 0.7377], ["O", 0.9314, 0.3608, 0.4279], ["O", 0.5277, 0.2077, 0.4327], ["O", 0.8062, 0.1576, 0.6822], ["Ti", 0.0062, 0.3242, 0.4839], ["O", 0.9034, 0.1391, 0.49], ["O", 0.853, 0.9247, 0.7919], ["O", 0.1193, 0.1178, 0.3066], ["O", 0.1853, 0.8386, 0.2259], ["O", 0.4933, 0.0823, 0.3503], ["Ti", 0.7803, 0.5255, 0.7542], ["O", 0.3616, 0.6646, 0.3102], ["O", 0.9807, 0.8708, 0.3644], ["O", 0.1797, 0.9375, 0.7858], ["O", 0.1965, 0.2191, 0.8821], ["O", 0.6069, 0.4613, 0.7401], ["Ti", 0.0981, 0.8552, 0.5641], ["O", 0.7356, 0.7182, 0.5651], ["O", 0.5781, 0.6992, 0.3756], ["O", 0.3425, 0.6716, 0.8554], ["O", 0.1411, 0.5141, 0.4987], ["O", 0.0539, 0.3088, 0.7083], ["O", 0.6952, 0.2133, 0.6043], ["O", 0.5022, 0.4175, 0.3945], ["Ti", 0.7313, 0.3145, 0.4316], ["O", 0.1982, 0.001, 0.6058], ["O", 0.9028, 0.1163, 0.8736], ["O", 0.4077, 0.6845, 0.6687], ["Ti", 0.3155, 0.3524, 0.4186], ["O", 0.7598, 0.4707, 0.4559], ["O", 0.1351, 0.7199, 0.5849], ["O", 0.7649, 0.1216, 0.7843], ["O", 0.7016, 0.3414, 0.3639], ["Ti", 0.778, 0.0047, 0.8291], ["O", 0.9464, 0.478, 0.6218], ["O", 0.1993, 0.5954, 0.2396], ["Ti", 0.2281, 0.4858, 0.2852], ["Ta", 0.8881, 0.2709, 0.7434], ["O", 0.4184, 0.8273, 0.4011], ["O", 0.5579, 0.9622, 0.698], ["Ti", 0.7955, 0.3683, 0.5681], ["O", 0.4739, 0.0116, 0.606], ["O", 0.7126, 0.2574, 0.5093], ["O", 0.0749, 0.0015, 0.4449], ["O", 0.2793, 0.111, 0.2196], ["O", 0.3057, 0.7923, 0.7583], ["Ti", 0.0533, 0.049, 0.3713], ["Ti", 0.968, 0.8106, 0.4318], ["O", 0.2177, 0.7975, 0.3256], ["Ti", 0.2936, 0.7595, 0.268], ["O", 0.472, 0.2689, 0.649], ["Ti", 0.5206, 0.2514, 0.3601], ["Ti", 0.2239, 0.7846, 0.3927], ["Ti", 0.789, 0.0292, 0.4433], ["O", 0.4946, 0.9961, 0.4919], ["O", 0.0611, 0.4077, 0.3183], ["O", 0.7625, 0.5188, 0.8247], ["Ti", 0.2602, 0.0791, 0.4597], ["O", 0.5445, 0.7549, 0.7731], ["O", 0.4112, 0.5539, 0.4403], ["Ti", 0.666, 0.0577, 0.6419], ["O", 0.2147, 0.9665, 0.5122], ["O", 0.6801, 0.4488, 0.5633], ["O", 0.4259, 0.271, 0.3051], ["O", 0.4497, 0.1899, 0.5523], ["Ti", 0.1294, 0.7613, 0.7679], ["O", 0.9022, 0.0544, 0.3893], ["Ti", 0.273, 0.2202, 0.2714], ["Ti", 0.4735, 0.3922, 0.6899], ["O", 0.0949, 0.6965, 0.7005], ["Ta", 0.0939, 0.5349, 0.5643], ["Ti", 0.1818, 0.5415, 0.8279], ["O", 0.0582, 0.7237, 0.4234], ["O", 0.1417, 0.4268, 0.8823], ["O", 0.781, 0.6958, 0.4423], ["O", 0.8358, 0.4012, 0.7394], ["O", 0.9151, 0.5448, 0.5328], ["O", 0.5677, 0.5619, 0.6471], ["O", 0.2004, 0.6061, 0.3978], ["O", 0.253, 0.1824, 0.3929], ["Ti", 0.4974, 0.0201, 0.4155], ["O", 0.1374, 0.3252, 0.4375], ["Ti", 0.5861, 0.5836, 0.4241], ["O", 0.2652, 0.5041, 0.7732], ["Ti", 0.4053, 0.6587, 0.3822], ["O", 0.5848, 0.5269, 0.4955], ["O", 0.3892, 0.4134, 0.5755], ["O", 0.3007, 0.9664, 0.4194], ["Ti", 0.9859, 0.644, 0.6472], ["Ta", 0.4479, 0.7932, 0.7246], ["O", 0.7795, 0.806, 0.6867], ["O", 0.06, 0.0014, 0.7086], ["O", 0.6898, 0.1051, 0.4202], ["Ti", 0.554, 0.112, 0.5422], ["O", 0.5528, 0.585, 0.8585], ["O", 0.6329, 0.8827, 0.866], ["Ti", 0.2271, 0.0657, 0.7358], ["O", 0.2194, 0.5165, 0.6021], ["O", 0.9491, 0.7683, 0.6144], ["O", 0.006, 0.3423, 0.8031], ["O", 0.3291, 0.4267, 0.6781], ["O", 0.6942, 0.9552, 0.5941], ["Ti", 0.3951, 0.5591, 0.6171], ["O", 0.4466, 0.8844, 0.2379], ["O", 0.6859, 0.8723, 0.4814], ["O", 0.1325, 0.2105, 0.7916], ["O", 0.3255, 0.0275, 0.6939], ["Ti", 0.5142, 0.7144, 0.8429], ["Ti", 0.1016, 0.4291, 0.385], ["O", 0.9222, 0.7205, 0.7591], ["Ta", 0.7884, 0.6004, 0.5112], ["Ti", 0.2139, 0.3537, 0.7352], ["O", 0.9548, 0.3427, 0.5516], ["O", 0.3277, 0.2584, 0.7362], ["H", 0.2194, 0.9367, 0.2242], ["H", 0.4977, 0.8796, 0.2094], ["H", 0.365, 0.1413, 0.2027], ["H", 0.0904, 0.7963, 0.2337], ["H", 0.8443, 0.5557, 0.8449], ["H", 0.1986, 0.1991, 0.8113], ["H", 0.6227, 0.5631, 0.8501], ["H", 0.2783, 0.2923, 0.8966]]}, "definitions": "The barrier for holes is the channel's valence edge less the insulator's, and that for electrons is the insulator's conduction edge less the channel's. By our own rule, the glass's valence edge passes over one filled level for every 20 anions, which in oxides usually puts it 0.2 to 0.7 eV under the highest, and with nitrogen can put it further. Its conduction edge passes over up to as many empty levels that are spread over fewer than ten atoms.", "run_times": ["r²SCAN and HSE06 on the channel in our DFT code, 2 runs (3 to 12 atoms): 10 to 58 s each on 16 vCPUs (AMD EPYC).", "melt, quench and vibrations of the glass with PET-MAD, 6 runs (107 atoms): 2,342 to 2,543 s each on 4 vCPUs (AMD EPYC).", "r²SCAN relaxation of the glass in our DFT code, 6 runs (107 atoms): 296 to 766 s each on 16 vCPUs (AMD EPYC).", "levels of the glass in our DFT code, once with HSE06 and twice with dielectric-dependent PBE0, 6 runs (107 atoms): 340 to 568 s each on 16 vCPUs (AMD EPYC, Intel Xeon).", "melt and quench of the film with PET-MAD, 16 runs (134 atoms): 2,154 to 2,543 s each on 4 vCPUs (AMD EPYC, Intel Xeon).", "relaxation of the sheet on the film with PET-MAD and D3, 16 runs (170 atoms): 380 to 1,174 s each on 4 vCPUs (AMD EPYC, Intel Xeon).", "r²SCAN+rVV10 relaxation of the stack in our DFT code, 16 runs (170 atoms): 89 to 233 s each on 16 vCPUs (AMD EPYC, Intel Xeon)."]}